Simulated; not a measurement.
{"formula": "Cu2ZnSiTe2S2", "space_group": "Fmm2", "property": "band gap", "method": {"name": "HSE06, without phonons or spin–orbit coupling, but for the values that name the coupling", "program": "dft", "known_error": "In our tests on 80 compounds of Cu or Ag, HSE06 missed the measured gap by 0.35 eV on average, and was usually too narrow."}, "notes": ["The change that spin–orbit coupling makes to the gap is from HSE06 made self-consistent with it.", "Coordinates of k are in the reciprocal axes of the conventional cell."], "values": {"band_gap_eV": 0.96, "gap_type": "direct", "valence_top_at": "zone-boundary point k = (1, 0, 0)", "conduction_bottom_at": "zone-boundary point k = (1, 0, 0)", "least_direct_gap_eV": 0.96, "band_gap_with_spin_orbit_eV": 0.95, "least_direct_gap_with_spin_orbit_eV": 0.95}, "structure": {"cell": {"a": 7.853, "b": 8.047, "c": 11.154}, "sites": [["Cu", "8b", 0.25, 0.25, 0], ["Zn", "4a", 0, 0, 0.2111], ["Si", "4a", 0, 0, 0.7118], ["Te", "8c", 0, 0.2424, 0.852], ["S", "8d", 0.2293, 0, 0.5991]], "relaxed_in": "r²SCAN", "starting_structure": "a calculated one from the Open Quantum Materials Database"}, "ground_state": {"method": "r²SCAN", "program": "dft", "energy_above_hull_meV_per_atom": 81, "band_gap_eV": 0.42, "band_gap_with_spin_orbit_eV": 0.42, "magnetic_order": "none"}, "notes_on_the_results": {"notes": ["The coupling changes the ground state's gap, and its direct gaps on average, by so little that the bands are taken not to be inverted by it."]}, "run_times": {"this_property": ["HSE06 single point with band energies, 2 runs (8 atoms, bands at 2 k-points): 28 s (75 k-points) and 40 s (5×5×5 k-mesh) on 16 vCPUs (AMD EPYC).", "HSE06 single point, 2 runs (8 atoms): 36 s (75 k-points) and 59 s (5×5×5 k-mesh) on 16 vCPUs (AMD EPYC).", "HSE06+SOC single point with band energies (8 atoms, 75 k-points, bands at 2 k-points): 5.2 min on 16 vCPUs (AMD EPYC).", "Together these used 2.1 vCPU-hours."]}}